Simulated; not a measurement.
{"formula": "Zn2Te3O8", "space_group": "C2/c", "property": "shifts of the vibrations at Γ with pressure", "method": {"name": "harmonic modes at Γ, from force constants by perturbation theory in r²SCAN, in cells with 2% less and more volume, with the shape and atoms relaxed", "program": "The DFT code, with our own scripts for the modes and their slopes", "known_error": "In our tests on 14 insulators without moments, half of 62 measured slopes, all under 10 cm⁻¹ per GPa, were met within 0.4, and nine in ten within 1.1."}, "notes": ["A Grüneisen parameter is −d ln ν/d ln V, and a slope is that times the frequency over the bulk modulus, both at zero pressure and 0 K.", "Under 50 cm⁻¹ neither a Grüneisen parameter nor a slope counts as a value, since a small error in the forces can change them much.", "In our tests, two codes' Grüneisen parameters differed by up to 0.15 for lines above 170 cm⁻¹, and mostly by up to 0.4 for those from 90 to 150, and none under 90 was compared. For a line near 90 cm⁻¹ that pressure softens fast, they were −5.9 and −4.4.", "Polar modes are taken at their transverse frequencies.", "The cell's angles change too, so the axes' changes needn't add up to the volume's.", "The values leave out spin–orbit coupling.", "The remaining notes are on the crystal's structure and ground state.", "The gap in r²SCAN is typically 20 to 30% too narrow, by our tests."], "structure": {"cell": {"a": 12.696, "b": 5.192, "c": 11.833, "beta": 99.71}, "sites": [["Zn", "8f", 0.2275, 0.2197, 0.3427], ["Te", "4e", 0, 0.8664, 0.25], ["Te", "8f", 0.1368, 0.2035, 0.0534], ["O", "8f", 0.0815, 0.0908, 0.3545], ["O", "8f", 0.1133, 0.1037, 0.6411], ["O", "8f", 0.1971, 0.388, 0.1863], ["O", "8f", 0.2355, 0.5179, 0.4624]], "relaxed_in": "r²SCAN", "starting_structure": "a measured one from the Crystallography Open Database"}, "values": {"highest_mode_slope_cm-1_per_GPa": 4.4, "highest_mode_gruneisen_parameter": 0.27, "least_gruneisen_parameter_of_modes_from_50_cm-1": -0.8, "modes": [{"frequency_cm-1": 46, "symmetry": "Ag", "allowed_in": "Raman", "gruneisen_parameter": null, "slope_cm-1_per_GPa": null, "kinetic_energy_and_motion": "Te 54%, Zn 26%, O 21%"}, {"frequency_cm-1": 57, "symmetry": "Bu", "allowed_in": "infrared", "gruneisen_parameter": -0.8, "slope_cm-1_per_GPa": -1.0, "kinetic_energy_and_motion": "Te 58%, O 32%"}, {"frequency_cm-1": 59, "symmetry": "Bg", "allowed_in": "Raman", "gruneisen_parameter": 2.5, "slope_cm-1_per_GPa": 3.3, "kinetic_energy_and_motion": "Te 46%, Zn 32%, O 22%"}, {"frequency_cm-1": 73, "symmetry": "Au", "allowed_in": "infrared", "gruneisen_parameter": 0.2, "slope_cm-1_per_GPa": 0.3, "kinetic_energy_and_motion": "Te 61%, O 29%"}, {"frequency_cm-1": 79, "symmetry": "Bg", "allowed_in": "Raman", "gruneisen_parameter": 2.4, "slope_cm-1_per_GPa": 4.0, "kinetic_energy_and_motion": "Te 77%"}, {"frequency_cm-1": 91, "symmetry": "Bg", "allowed_in": "Raman", "gruneisen_parameter": 1.7, "slope_cm-1_per_GPa": 3.5, "kinetic_energy_and_motion": "Te 59%, Zn 30%"}, {"frequency_cm-1": 98, "symmetry": "Au", "allowed_in": "infrared", "gruneisen_parameter": 0.5, "slope_cm-1_per_GPa": 1.0, "kinetic_energy_and_motion": "Te 67%, O 19%"}, {"frequency_cm-1": 101, "symmetry": "Bu", "allowed_in": "infrared", "gruneisen_parameter": -0.1, "slope_cm-1_per_GPa": -0.3, "kinetic_energy_and_motion": "Zn 43%, Te 43%"}, {"frequency_cm-1": 106, "symmetry": "Ag", "allowed_in": "Raman", "gruneisen_parameter": 0.1, "slope_cm-1_per_GPa": 0.3, "kinetic_energy_and_motion": "Te 47%, Zn 41%"}, {"frequency_cm-1": 111, "symmetry": "Ag", "allowed_in": "Raman", "gruneisen_parameter": 0.9, "slope_cm-1_per_GPa": 2.2, "kinetic_energy_and_motion": "Te 38%, Zn 36%, O 26%"}, {"frequency_cm-1": 118, "symmetry": "Bg", "allowed_in": "Raman", "gruneisen_parameter": 0.1, "slope_cm-1_per_GPa": 0.1, "kinetic_energy_and_motion": "Te 65%, O 32%"}, {"frequency_cm-1": 120, "symmetry": "Bu", "allowed_in": "infrared", "gruneisen_parameter": 0.1, "slope_cm-1_per_GPa": 0.3, "kinetic_energy_and_motion": "O 58%, Te 35%"}, {"frequency_cm-1": 124, "symmetry": "Au", "allowed_in": "infrared", "gruneisen_parameter": 0.6, "slope_cm-1_per_GPa": 1.6, "kinetic_energy_and_motion": "Zn 58%, Te 23%, O 19%"}, {"frequency_cm-1": 126, "symmetry": "Bg", "allowed_in": "Raman", "gruneisen_parameter": 0.9, "slope_cm-1_per_GPa": 2.6, "kinetic_energy_and_motion": "Zn 42%, O 32%, Te 25%"}, {"frequency_cm-1": 128, "symmetry": "Ag", "allowed_in": "Raman", "gruneisen_parameter": 0.8, "slope_cm-1_per_GPa": 2.4, "kinetic_energy_and_motion": "Te 46%, Zn 33%, O 21%"}, {"frequency_cm-1": 133, "symmetry": "Bu", "allowed_in": "infrared", "gruneisen_parameter": 0.3, "slope_cm-1_per_GPa": 1.0, "kinetic_energy_and_motion": "O 45%, Zn 32%, Te 24%"}, {"frequency_cm-1": 139, "symmetry": "Au", "allowed_in": "infrared", "gruneisen_parameter": 0.6, "slope_cm-1_per_GPa": 1.8, "kinetic_energy_and_motion": "Te 41%, Zn 33%, O 26%"}, {"frequency_cm-1": 141, "symmetry": "Bu", "allowed_in": "infrared", "gruneisen_parameter": 1.3, "slope_cm-1_per_GPa": 4.1, "kinetic_energy_and_motion": "Te 50%, O 28%, Zn 22%"}, {"frequency_cm-1": 149, "symmetry": "Bg", "allowed_in": "Raman", "gruneisen_parameter": 1.0, "slope_cm-1_per_GPa": 3.1, "kinetic_energy_and_motion": "O 60%, Zn 21%, Te 19%"}, {"frequency_cm-1": 160, "symmetry": "Au", "allowed_in": "infrared", "gruneisen_parameter": -0.1, "slope_cm-1_per_GPa": -0.2, "kinetic_energy_and_motion": "Zn 52%, O 38%"}, {"frequency_cm-1": 162, "symmetry": "Bu", "allowed_in": "infrared", "gruneisen_parameter": 2.1, "slope_cm-1_per_GPa": 7.4, "kinetic_energy_and_motion": "O 57%, Te 32%"}, {"frequency_cm-1": 170, "symmetry": "Bg", "allowed_in": "Raman", "gruneisen_parameter": 1.63, "slope_cm-1_per_GPa": 6.1, "kinetic_energy_and_motion": "O 43%, Te 36%, Zn 20%"}, {"frequency_cm-1": 179, "symmetry": "Ag", "allowed_in": "Raman", "gruneisen_parameter": 0.34, "slope_cm-1_per_GPa": 1.3, "kinetic_energy_and_motion": "Zn 61%, O 29%"}, {"frequency_cm-1": 184, "symmetry": "Ag", "allowed_in": "Raman", "gruneisen_parameter": 1.04, "slope_cm-1_per_GPa": 4.2, "kinetic_energy_and_motion": "Te 46%, Zn 30%, O 25%"}, {"frequency_cm-1": 191, "symmetry": "Au", "allowed_in": "infrared", "gruneisen_parameter": 0.8, "slope_cm-1_per_GPa": 3.4, "kinetic_energy_and_motion": "Zn 41%, Te 39%, O 20%"}, {"frequency_cm-1": 191, "symmetry": "Ag", "allowed_in": "Raman", "gruneisen_parameter": 0.98, "slope_cm-1_per_GPa": 4.1, "kinetic_energy_and_motion": "Te 70%, O 18%"}, {"frequency_cm-1": 207, "symmetry": "Bu", "allowed_in": "infrared", "gruneisen_parameter": 1.34, "slope_cm-1_per_GPa": 6.0, "kinetic_energy_and_motion": "O 49%, Zn 26%, Te 25%"}, {"frequency_cm-1": 216, "symmetry": "Au", "allowed_in": "infrared", "gruneisen_parameter": 0.77, "slope_cm-1_per_GPa": 3.6, "kinetic_energy_and_motion": "O 84%"}, {"frequency_cm-1": 218, "symmetry": "Bg", "allowed_in": "Raman", "gruneisen_parameter": 0.74, "slope_cm-1_per_GPa": 3.5, "kinetic_energy_and_motion": "Zn 68%, Te 21%"}, {"frequency_cm-1": 223, "symmetry": "Au", "allowed_in": "infrared", "gruneisen_parameter": 0.91, "slope_cm-1_per_GPa": 4.5, "kinetic_energy_and_motion": "Zn 41%, O 32%, Te 28%"}, {"frequency_cm-1": 237, "symmetry": "Ag", "allowed_in": "Raman", "gruneisen_parameter": 1.5, "slope_cm-1_per_GPa": 7.8, "kinetic_energy_and_motion": "O 58%, Zn 28%"}, {"frequency_cm-1": 238, "symmetry": "Bg", "allowed_in": "Raman", "gruneisen_parameter": 1.21, "slope_cm-1_per_GPa": 6.3, "kinetic_energy_and_motion": "Zn 46%, Te 41%"}, {"frequency_cm-1": 241, "symmetry": "Bu", "allowed_in": "infrared", "gruneisen_parameter": 1.14, "slope_cm-1_per_GPa": 6.0, "kinetic_energy_and_motion": "Zn 54%, Te 29%, O 16%"}, {"frequency_cm-1": 243, "symmetry": "Bg", "allowed_in": "Raman", "gruneisen_parameter": 0.84, "slope_cm-1_per_GPa": 4.5, "kinetic_energy_and_motion": "O 71%, Te 23%"}, {"frequency_cm-1": 249, "symmetry": "Bu", "allowed_in": "infrared", "gruneisen_parameter": 0.93, "slope_cm-1_per_GPa": 5.1, "kinetic_energy_and_motion": "O 47%, Zn 43%; stretches Zn–O"}, {"frequency_cm-1": 259, "symmetry": "Ag", "allowed_in": "Raman", "gruneisen_parameter": 0.9, "slope_cm-1_per_GPa": 5.1, "kinetic_energy_and_motion": "O 69%, Zn 19%"}, {"frequency_cm-1": 277, "symmetry": "Bu", "allowed_in": "infrared", "gruneisen_parameter": 0.74, "slope_cm-1_per_GPa": 4.5, "kinetic_energy_and_motion": "O 84%"}, {"frequency_cm-1": 283, "symmetry": "Au", "allowed_in": "infrared", "gruneisen_parameter": 0.95, "slope_cm-1_per_GPa": 5.9, "kinetic_energy_and_motion": "O 80%"}, {"frequency_cm-1": 285, "symmetry": "Bg", "allowed_in": "Raman", "gruneisen_parameter": 0.65, "slope_cm-1_per_GPa": 4.1, "kinetic_energy_and_motion": "O 81%, Te 15%"}, {"frequency_cm-1": 287, "symmetry": "Ag", "allowed_in": "Raman", "gruneisen_parameter": 0.56, "slope_cm-1_per_GPa": 3.5, "kinetic_energy_and_motion": "O 90%"}, {"frequency_cm-1": 300, "symmetry": "Ag", "allowed_in": "Raman", "gruneisen_parameter": 0.53, "slope_cm-1_per_GPa": 3.5, "kinetic_energy_and_motion": "O 80%"}, {"frequency_cm-1": 301, "symmetry": "Bg", "allowed_in": "Raman", "gruneisen_parameter": 0.24, "slope_cm-1_per_GPa": 1.6, "kinetic_energy_and_motion": "O 81%, Te 15%"}, {"frequency_cm-1": 331, "symmetry": "Au", "allowed_in": "infrared", "gruneisen_parameter": 0.66, "slope_cm-1_per_GPa": 4.8, "kinetic_energy_and_motion": "O 93%"}, {"frequency_cm-1": 340, "symmetry": "Bg", "allowed_in": "Raman", "gruneisen_parameter": 1.32, "slope_cm-1_per_GPa": 9.8, "kinetic_energy_and_motion": "O 81%, Te 16%; stretches Zn–O and Te–O"}, {"frequency_cm-1": 344, "symmetry": "Ag", "allowed_in": "Raman", "gruneisen_parameter": 1.03, "slope_cm-1_per_GPa": 7.8, "kinetic_energy_and_motion": "O 91%; stretches Zn–O"}, {"frequency_cm-1": 344, "symmetry": "Bu", "allowed_in": "infrared", "gruneisen_parameter": 0.53, "slope_cm-1_per_GPa": 4.0, "kinetic_energy_and_motion": "O 91%"}, {"frequency_cm-1": 384, "symmetry": "Au", "allowed_in": "infrared", "gruneisen_parameter": 1.13, "slope_cm-1_per_GPa": 9.5, "kinetic_energy_and_motion": "O 91%; stretches Zn–O"}, {"frequency_cm-1": 390, "symmetry": "Au", "allowed_in": "infrared", "gruneisen_parameter": 0.28, "slope_cm-1_per_GPa": 2.4, "kinetic_energy_and_motion": "O 92%; stretches Zn–O"}, {"frequency_cm-1": 403, "symmetry": "Bu", "allowed_in": "infrared", "gruneisen_parameter": 0.36, "slope_cm-1_per_GPa": 3.2, "kinetic_energy_and_motion": "O 87%; stretches Zn–O"}, {"frequency_cm-1": 411, "symmetry": "Ag", "allowed_in": "Raman", "gruneisen_parameter": 0.39, "slope_cm-1_per_GPa": 3.5, "kinetic_energy_and_motion": "O 91%"}, {"frequency_cm-1": 420, "symmetry": "Bg", "allowed_in": "Raman", "gruneisen_parameter": 0.42, "slope_cm-1_per_GPa": 3.9, "kinetic_energy_and_motion": "O 88%; stretches Zn–O"}, {"frequency_cm-1": 452, "symmetry": "Bu", "allowed_in": "infrared", "gruneisen_parameter": 0.58, "slope_cm-1_per_GPa": 5.7, "kinetic_energy_and_motion": "O 86%; stretches Zn–O"}, {"frequency_cm-1": 478, "symmetry": "Au", "allowed_in": "infrared", "gruneisen_parameter": 0.39, "slope_cm-1_per_GPa": 4.1, "kinetic_energy_and_motion": "O 94%; stretches Zn–O"}, {"frequency_cm-1": 484, "symmetry": "Ag", "allowed_in": "Raman", "gruneisen_parameter": 0.66, "slope_cm-1_per_GPa": 7.0, "kinetic_energy_and_motion": "O 96%; stretches Zn–O"}, {"frequency_cm-1": 498, "symmetry": "Au", "allowed_in": "infrared", "gruneisen_parameter": 0.75, "slope_cm-1_per_GPa": 8.2, "kinetic_energy_and_motion": "O 91%; stretches Zn–O"}, {"frequency_cm-1": 510, "symmetry": "Bg", "allowed_in": "Raman", "gruneisen_parameter": 0.56, "slope_cm-1_per_GPa": 6.3, "kinetic_energy_and_motion": "O 95%; stretches Zn–O"}, {"frequency_cm-1": 521, "symmetry": "Bu", "allowed_in": "infrared", "gruneisen_parameter": 0.38, "slope_cm-1_per_GPa": 4.3, "kinetic_energy_and_motion": "O 95%; stretches Zn–O and Te–O"}, {"frequency_cm-1": 533, "symmetry": "Ag", "allowed_in": "Raman", "gruneisen_parameter": 0.66, "slope_cm-1_per_GPa": 7.7, "kinetic_energy_and_motion": "O 96%; stretches Zn–O"}, {"frequency_cm-1": 537, "symmetry": "Bu", "allowed_in": "infrared", "gruneisen_parameter": 0.0, "slope_cm-1_per_GPa": 0.0, "kinetic_energy_and_motion": "O 97%; stretches Te–O"}, {"frequency_cm-1": 544, "symmetry": "Bg", "allowed_in": "Raman", "gruneisen_parameter": 0.66, "slope_cm-1_per_GPa": 7.8, "kinetic_energy_and_motion": "O 96%; stretches Zn–O"}, {"frequency_cm-1": 574, "symmetry": "Bg", "allowed_in": "Raman", "gruneisen_parameter": 0.02, "slope_cm-1_per_GPa": 0.2, "kinetic_energy_and_motion": "O 96%; stretches Te–O"}, {"frequency_cm-1": 593, "symmetry": "Au", "allowed_in": "infrared", "gruneisen_parameter": -0.33, "slope_cm-1_per_GPa": -4.2, "kinetic_energy_and_motion": "O 94%; stretches Te–O"}, {"frequency_cm-1": 632, "symmetry": "Ag", "allowed_in": "Raman", "gruneisen_parameter": 0.04, "slope_cm-1_per_GPa": 0.5, "kinetic_energy_and_motion": "O 97%; stretches Te–O"}, {"frequency_cm-1": 637, "symmetry": "Bg", "allowed_in": "Raman", "gruneisen_parameter": -0.21, "slope_cm-1_per_GPa": -3.0, "kinetic_energy_and_motion": "O 93%; stretches Te–O"}, {"frequency_cm-1": 640, "symmetry": "Bu", "allowed_in": "infrared", "gruneisen_parameter": -0.11, "slope_cm-1_per_GPa": -1.6, "kinetic_energy_and_motion": "O 90%; stretches Te–O"}, {"frequency_cm-1": 640, "symmetry": "Ag", "allowed_in": "Raman", "gruneisen_parameter": -0.29, "slope_cm-1_per_GPa": -4.0, "kinetic_energy_and_motion": "O 94%; stretches Te–O"}, {"frequency_cm-1": 670, "symmetry": "Au", "allowed_in": "infrared", "gruneisen_parameter": 0.04, "slope_cm-1_per_GPa": 0.5, "kinetic_energy_and_motion": "O 93%; stretches Te–O"}, {"frequency_cm-1": 686, "symmetry": "Bg", "allowed_in": "Raman", "gruneisen_parameter": -0.09, "slope_cm-1_per_GPa": -1.4, "kinetic_energy_and_motion": "O 93%; stretches Te–O"}, {"frequency_cm-1": 689, "symmetry": "Bu", "allowed_in": "infrared", "gruneisen_parameter": 0.13, "slope_cm-1_per_GPa": 1.9, "kinetic_energy_and_motion": "O 92%; stretches Te–O"}, {"frequency_cm-1": 718, "symmetry": "Ag", "allowed_in": "Raman", "gruneisen_parameter": 0.22, "slope_cm-1_per_GPa": 3.4, "kinetic_energy_and_motion": "O 93%; stretches Te–O"}, {"frequency_cm-1": 720, "symmetry": "Bu", "allowed_in": "infrared", "gruneisen_parameter": 0.02, "slope_cm-1_per_GPa": 0.3, "kinetic_energy_and_motion": "O 92%; stretches Te–O"}, {"frequency_cm-1": 737, "symmetry": "Au", "allowed_in": "infrared", "gruneisen_parameter": 0.18, "slope_cm-1_per_GPa": 2.9, "kinetic_energy_and_motion": "O 93%; stretches Te–O"}, {"frequency_cm-1": 743, "symmetry": "Ag", "allowed_in": "Raman", "gruneisen_parameter": 0.03, "slope_cm-1_per_GPa": 0.5, "kinetic_energy_and_motion": "O 93%; stretches Te–O"}, {"frequency_cm-1": 745, "symmetry": "Au", "allowed_in": "infrared", "gruneisen_parameter": 0.05, "slope_cm-1_per_GPa": 0.8, "kinetic_energy_and_motion": "O 92%; stretches Te–O"}, {"frequency_cm-1": 751, "symmetry": "Bg", "allowed_in": "Raman", "gruneisen_parameter": 0.27, "slope_cm-1_per_GPa": 4.4, "kinetic_energy_and_motion": "O 90%; stretches Te–O"}], "bulk_modulus_GPa": 46, "percent_change_of_axes_for_1_percent_of_volume": {"a": 0.38, "b": 0.21, "c": 0.44}}, "ground_state": {"method": "r²SCAN", "program": "dft", "energy_above_hull_meV_per_atom": 0, "magnetic_order": "none"}, "notes_on_the_results": {"notes": ["A separate calculation of its harmonic spectrum, by frozen waves, found no imaginary mode at its own wavevectors."]}, "run_times": {"this_property": ["r²SCAN relaxation in a fixed cell, 9 runs (26 atoms, 98 k-points): from 23 s (5 steps) to 50 s (7 steps) on 16 vCPUs (AMD EPYC), summing to 5.5 min.", "r²SCAN DFPT Γ-point phonons with their ground state, 3 runs (26 atoms, 24 k-points): 54 to 64 s each on 16 vCPUs (AMD EPYC), summing to 3.0 min.", "Together these used 2.2 vCPU-hours."]}}